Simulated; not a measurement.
{"formula": "MoTe2", "space_group": "P6_3/mmc", "property": "a dopant's or impurity's charge states, levels and formation energy", "of": {"defect": "Sr on Mo's site"}, "series": ["Guests on Mo's site in MoTe2 (P6_3/mmc)", "Sr on Mo's site in different crystals"], "results": {"r²SCAN+rVV10": {"method": {"name": "r²SCAN+rVV10 supercell at one k-point, searched from several starting structures in PBEsol, corrected for its size, and set against HSE06's band edges, with the energies of the states that are stable or nearly so from a larger supercell of 114 atoms at four k-points", "program": "VASP 6.6.1 for the supercells and the alignment of the band edges, and our DFT code for the host's permittivities, gap in HSE06 and competing phases, with our own scripts for the search, the relaxations and the size correction", "known_error": "As it's run here, against 16 measured levels of s and p elements on a site (12 in Si or Ge), this method was 0.09 eV off on average, or 7% of the gap (34% at worst), where guessing mid-gap is 31% off. That passed our mark. It gave no value for 2 more. The tests of the method as it's run here weren't blind: the calculation, and our rules for which values count, were refined after results on those cases had been seen, though nothing was fitted to them. Formation energies were checked only for 8 interstitial 3d metals in Si, and were 0.43 eV (16%) from measured ones on average, and mostly too low.", "formation_energies": "They are VASP's, all lowered by 0.03 eV, which is our DFT code's difference from it on single points at a charge of −1, each with its own elements. That is because VASP's PAW files here are lighter."}, "values": {"host_band_gap_in_HSE06_eV": 1.19, "stable_charges": null, "transition_levels": [{"charges": "0/-1", "above_valence_band_eV": null, "below_conduction_band_eV": null}, {"charges": "-1/-2", "above_valence_band_eV": 0.78, "below_conduction_band_eV": 0.41}, {"charges": "-2/-3", "above_valence_band_eV": 1.1, "below_conduction_band_eV": 0.09}], "formation_energy_with_fermi_level_at_valence_band_top_eV": {"0": null, "-1": 4.93, "-2": 5.71, "-3": 6.81, "-4": 8.1}, "formation_energy_with_fermi_level_in_mid_gap_eV": null, "growth_for_these_energies": {"favours_the_defect": "most", "chemical_potentials_from_elements_at_0_K_eV": {"Sr": -4.04, "Mo": -0.92}, "in_equilibrium_with": ["elemental Te", "solid SrTe from the Materials Project"]}, "unpaired_electrons": {"0": null, "-1": null, "-2": 2, "-3": 1}}, "bader_charges": {"method": "Bader's partition of r²SCAN+rVV10's density in our DFT code, on VASP's structures and spins, in units of e. They are usually much smaller than formal charges.", "by_the_cell's_charge": {"0": {"guest": 1.26, "atom_that_it_replaces": 0.68, "nearest_neighbours": [{"element": "Te", "count": 6, "mean_charge": -0.49, "in_the_perfect_crystal": -0.34}]}, "−1": {"guest": 1.24, "atom_that_it_replaces": 0.68, "nearest_neighbours": [{"element": "Mo", "count": 2, "mean_charge": 0.66, "in_the_perfect_crystal": 0.68}, {"element": "Te", "count": 6, "mean_charge": -0.53, "in_the_perfect_crystal": -0.34}]}, "−2": {"guest": 1.23, "atom_that_it_replaces": 0.68, "nearest_neighbours": [{"element": "Mo", "count": 3, "mean_charge": 0.64, "in_the_perfect_crystal": 0.68}, {"element": "Te", "count": 6, "mean_charge": -0.56, "in_the_perfect_crystal": -0.34}]}, "−3": {"guest": 1.22, "atom_that_it_replaces": 0.68, "nearest_neighbours": [{"element": "Mo", "count": 4, "mean_charge": 0.62, "in_the_perfect_crystal": 0.68}, {"element": "Te", "count": 6, "mean_charge": -0.59, "in_the_perfect_crystal": -0.34}]}}}, "second_code": {"method": "Our DFT code repeated the stable states in r²SCAN+rVV10 as single points on VASP's structures and spins, with its own PAW files and its own energies of the elements. It then searched each for a lower electronic state, with the spin free and the atoms held. The structures, the band edges, any change in a larger supercell and any hydrogen-like estimate are taken from the first calculation, so those aren't checked.", "levels_above_valence_band": {"(−1/−2)": {"VASP_eV": 0.78, "dft_eV": 0.79, "difference_as_percent_of_the_gap": 0.4}, "(−2/−3)": {"VASP_eV": 1.1, "dft_eV": 1.1, "difference_as_percent_of_the_gap": 0.5}}, "search_by_charge": {"0": "It found no state more than 0.05 eV lower.", "−1": "It found no state more than 0.05 eV lower.", "−2": "It found no state more than 0.05 eV lower.", "−3": "It found no state more than 0.05 eV lower."}}}, "HSE06": {"method": {"name": "HSE06 supercell at one k-point, with the atoms relaxed from where r²SCAN+rVV10 left them after a search in PBEsol, and also from where the other hybrid did, and corrected for its size, with r²SCAN+rVV10's changes of energy in a larger supercell of 114 atoms at four k-points", "program": "Our DFT code, after the semilocal runs in VASP 6.6.1, with our own scripts for the search, the relaxations and the size correction", "known_error": "As it's run here, against 18 measured levels of s and p elements on a site (13 in Si or Ge), this method was 0.08 eV off on average, or 9% of the gap (36% at worst), and mostly too high, where guessing mid-gap is 32% off. That passed our mark. The tests of the method as it's run here weren't blind: the calculation, and our rules for which values count, were refined after results on those cases had been seen, though nothing was fitted to them."}, "values": {"host_band_gap_eV": 1.21, "stable_charges": null, "transition_levels": [{"charges": "0/-1", "above_valence_band_eV": null, "below_conduction_band_eV": null}, {"charges": "-1/-2", "above_valence_band_eV": null, "below_conduction_band_eV": null}, {"charges": "-2/-3", "above_valence_band_eV": null, "below_conduction_band_eV": null}]}, "second_code": {"method": "For a random sample, VASP repeated this study in HSE06 with its own PAW files, from the same structures of r²SCAN's, which it relaxed. It shares the host's gap, the step from the supercell's k-point to the valence-band top, the permittivity and r²SCAN's changes in a larger supercell. It tried only the spins that r²SCAN had, and made no search for a lower state.", "differences": "At a charge of 0 the state has opposed moments in our DFT code, but 0 unpaired electrons in VASP."}}, "DD-RSH-CAM": {"method": {"name": "DD-RSH-CAM supercell at one k-point, with the atoms relaxed from where r²SCAN+rVV10 left them after a search in PBEsol, and also from where the other hybrid did, and corrected for its size, with r²SCAN+rVV10's changes of energy in a larger supercell of 114 atoms at four k-points", "program": "Our DFT code, after the semilocal runs in VASP 6.6.1, with our own scripts for the search, the relaxations and the size correction", "known_error": "As it's run here, against 16 measured levels of s and p elements on a site (13 in Si or Ge), this method was 0.10 eV off on average, or 10% of the gap (42% at worst), and mostly too high, where guessing mid-gap is 31% off. That passed our mark. It gave no value for 2 more. The tests of the method as it's run here weren't blind: the calculation, and our rules for which values count, were refined after results on those cases had been seen, though nothing was fitted to them."}, "values": {"host_band_gap_eV": 1.14, "stable_charges": null, "transition_levels": [{"charges": "0/-1", "above_valence_band_eV": null, "below_conduction_band_eV": null}, {"charges": "-1/-2", "above_valence_band_eV": null, "below_conduction_band_eV": null}, {"charges": "-2/-3", "above_valence_band_eV": null, "below_conduction_band_eV": null}]}, "second_code": {"method": "For a random sample, VASP repeated this study in DD-RSH-CAM with its own PAW files, from the same structures of r²SCAN's, which it relaxed. It shares the host's gap, the step from the supercell's k-point to the valence-band top, the permittivity and r²SCAN's changes in a larger supercell. It tried only the spins that r²SCAN had, and made no search for a lower state."}}}, "agreement": "This defect has settled charges or levels only in r²SCAN+rVV10, so no other functional confirms them. At a charge of 0 their spins differ, with a net moment of 0 μB in r²SCAN+rVV10, 0 μB in HSE06 and 2 μB in DD-RSH-CAM.", "explaining_quantities": {"about": "These are for the first supercell, and the charges that came out stable, except those whose energy is only an estimate. Each functional relaxes from the last one's structure, and stops once it's predicted to gain under 8 meV more (16 in r²SCAN, after its first step), so distances may be a few hundredths of an Å off its own minimum, or still the last one's. One k-point can split bonds that should be equal, by as much as 6% for a soft centre in a narrow gap, and so a splitting of that size doesn't show a real distortion. A guest's move off its site may be false too. Orbitals are Kohn–Sham ones at the supercell's one k-point, which misses the band edges, and count from that functional's own valence-band top with no correction for the cell's charge, so they aren't transition levels. The nearest atoms needn't all be bonded.", "host_band_edges_on_r²SCAN+rVV10's_structure_with_the_mean_potentials_aligned": {"r²SCAN+rVV10": {"valence_band_top_eV": 0.0, "conduction_band_bottom_eV": 0.86}, "HSE06": {"valence_band_top_eV": -0.25, "conduction_band_bottom_eV": 0.94}}, "host_static_permittivity_in_r²SCAN_principal_values": [8.9, 20.4, 20.4], "r²SCAN+rVV10": {"moments_and_shares": "within VASP's atomic spheres", "nearest_atoms_of_the_replaced_atom_Å": {"Te": [2.71, 2.71, 2.72, 2.72, 2.72, 2.72]}, "by_charge": {"0": {"is_settled": false, "nearest_atoms_Å": {"Te": [2.99, 3.0, 3.0, 3.02, 3.03, 3.03], "Mo": [3.67, 3.69, 3.7, 3.72]}, "guest_off_its_site_Å": 0.08, "largest_move_of_a_host_atom_Å": 0.35, "the_cell's_moment_μB": 0, "highest_filled_orbital": {"eV": -0.01, "percent_on_the_guest": 3}, "lowest_empty_orbital": {"eV": 0.2, "percent_on_the_guest": 2}}, "-1": {"is_settled": false, "nearest_atoms_Å": {"Te": [3.01, 3.01, 3.01, 3.01, 3.01, 3.01], "Mo": [3.65, 3.66, 3.68, 3.68, 3.74, 3.74]}, "guest_off_its_site_Å": 0.05, "largest_move_of_a_host_atom_Å": 0.31, "the_cell's_moment_μB": 1, "moment_on_the_guest_μB": 0.02, "highest_filled_orbital": {"eV": 0.09, "percent_on_the_guest": 3}, "lowest_empty_orbital": {"eV": 0.48, "percent_on_the_guest": 2}}, "-2": {"is_settled": false, "nearest_atoms_Å": {"Te": [3.0, 3.0, 3.0, 3.0, 3.0, 3.0], "Mo": [3.63, 3.64, 3.65, 3.67, 3.68, 3.69]}, "guest_off_its_site_Å": 0.05, "largest_move_of_a_host_atom_Å": 0.31, "the_cell's_moment_μB": 2, "moment_on_the_guest_μB": 0.04, "highest_filled_orbital": {"eV": 0.37, "percent_on_the_guest": 3}, "lowest_empty_orbital": {"eV": 0.74, "percent_on_the_guest": 3}}, "-3": {"is_settled": false, "nearest_atoms_Å": {"Te": [2.99, 2.99, 3.0, 3.0, 3.0, 3.0], "Mo": [3.63, 3.64, 3.64, 3.65, 3.67, 3.67]}, "guest_off_its_site_Å": 0.04, "largest_move_of_a_host_atom_Å": 0.3, "the_cell's_moment_μB": 1, "moment_on_the_guest_μB": 0.02, "highest_filled_orbital": {"eV": 0.71, "percent_on_the_guest": 3}, "lowest_empty_orbital": {"eV": 0.97, "percent_on_the_guest": 2}}}}, "HSE06": {"moments_and_shares": "Hirshfeld's and Voronoi's, in our DFT code", "nearest_atoms_of_the_replaced_atom_Å": {"Te": [2.7, 2.7, 2.71, 2.71, 2.71, 2.71]}, "by_charge": {"0": {"is_settled": false, "nearest_atoms_Å": {"Te": [2.99, 3.0, 3.01, 3.01, 3.02, 3.03], "Mo": [3.68, 3.68, 3.69, 3.69, 3.71, 3.71]}, "guest_off_its_site_Å": 0.03, "largest_move_of_a_host_atom_Å": 0.34, "the_cell's_moment_μB": 0, "highest_filled_orbital": {"eV": -0.06, "percent_on_the_guest": 2}, "lowest_empty_orbital": {"eV": 0.49, "percent_on_the_guest": 3}}, "-1": {"is_settled": false, "nearest_atoms_Å": {"Te": [3.01, 3.01, 3.01, 3.01, 3.02, 3.02], "Mo": [3.66, 3.66, 3.68, 3.68, 3.72, 3.72]}, "guest_off_its_site_Å": 0.04, "largest_move_of_a_host_atom_Å": 0.33, "the_cell's_moment_μB": 1, "moment_on_the_guest_μB": 0.04, "highest_filled_orbital": {"eV": 0.06, "percent_on_the_guest": 4}, "lowest_empty_orbital": {"eV": 0.87, "percent_on_the_guest": 3}}, "-2": {"is_settled": false, "nearest_atoms_Å": {"Te": [3.0, 3.0, 3.0, 3.0, 3.01, 3.01], "Mo": [3.62, 3.65, 3.66, 3.68, 3.7, 3.7]}, "guest_off_its_site_Å": 0.05, "largest_move_of_a_host_atom_Å": 0.33, "the_cell's_moment_μB": 2, "moment_on_the_guest_μB": 0.07, "highest_filled_orbital": {"eV": 0.35, "percent_on_the_guest": 4}, "lowest_empty_orbital": {"eV": 1.15, "percent_on_the_guest": 4}}, "-3": {"is_settled": false, "nearest_atoms_Å": {"Te": [2.99, 2.99, 3.0, 3.01, 3.01, 3.01], "Mo": [3.65, 3.65, 3.66, 3.66, 3.67, 3.68]}, "guest_off_its_site_Å": 0.01, "largest_move_of_a_host_atom_Å": 0.31, "the_cell's_moment_μB": 1, "moment_on_the_guest_μB": 0.03, "highest_filled_orbital": {"eV": 0.73, "percent_on_the_guest": 4}, "lowest_empty_orbital": {"eV": 1.4, "percent_on_the_guest": 0}}}}, "DD-RSH-CAM": {"moments_and_shares": "Hirshfeld's and Voronoi's, in our DFT code", "nearest_atoms_of_the_replaced_atom_Å": {"Te": [2.7, 2.7, 2.71, 2.71, 2.71, 2.71]}, "by_charge": {"0": {"is_settled": false, "nearest_atoms_Å": {"Te": [3.01, 3.01, 3.02, 3.03, 3.03, 3.04], "Mo": [3.68, 3.68, 3.69, 3.7, 3.73, 3.74]}, "guest_off_its_site_Å": 0.05, "largest_move_of_a_host_atom_Å": 0.37, "the_cell's_moment_μB": 2, "moment_on_the_guest_μB": 0.08, "highest_filled_orbital": {"eV": -0.01, "percent_on_the_guest": 3}, "lowest_empty_orbital": {"eV": 0.33, "percent_on_the_guest": 4}}, "-1": {"is_settled": false, "nearest_atoms_Å": {"Te": [3.02, 3.02, 3.02, 3.02, 3.02, 3.02], "Mo": [3.66, 3.66, 3.67, 3.67, 3.72, 3.72]}, "guest_off_its_site_Å": 0.05, "largest_move_of_a_host_atom_Å": 0.34, "the_cell's_moment_μB": 1, "moment_on_the_guest_μB": 0.04, "highest_filled_orbital": {"eV": 0.1, "percent_on_the_guest": 4}, "lowest_empty_orbital": {"eV": 0.82, "percent_on_the_guest": 3}}, "-2": {"is_settled": false, "nearest_atoms_Å": {"Te": [3.0, 3.0, 3.0, 3.01, 3.02, 3.02], "Mo": [3.63, 3.65, 3.66, 3.67, 3.69, 3.7]}, "guest_off_its_site_Å": 0.05, "largest_move_of_a_host_atom_Å": 0.33, "the_cell's_moment_μB": 2, "moment_on_the_guest_μB": 0.06, "highest_filled_orbital": {"eV": 0.33, "percent_on_the_guest": 4}, "lowest_empty_orbital": {"eV": 1.09, "percent_on_the_guest": 4}}, "-3": {"is_settled": false, "nearest_atoms_Å": {"Te": [3.0, 2.99, 3.01, 3.01, 3.01, 3.01], "Mo": [3.65, 3.66, 3.66, 3.66, 3.66, 3.66]}, "guest_off_its_site_Å": 0.01, "largest_move_of_a_host_atom_Å": 0.31, "the_cell's_moment_μB": 1, "moment_on_the_guest_μB": 0.02, "highest_filled_orbital": {"eV": 0.67, "percent_on_the_guest": 4}, "lowest_empty_orbital": {"eV": 1.37, "percent_on_the_guest": 0}}}}}, "structure": {"host": {"relaxed_in": "r²SCAN+rVV10", "relaxed_by": "our DFT code", "cell": {"a": 3.542, "c": 14.181}, "sites": [["Mo", "2c", "1/3", "2/3", 0.25], ["Te", "4f", "1/3", "2/3", 0.6235]], "starting_structure": "a measured one from the Crystallography Open Database"}, "defect_in_r²SCAN+rVV10": {"supercell_vectors_Å": [[10.627, 0.0, 0.0], [5.313, 9.203, 0.0], [0.0, 0.0, 14.181]], "the_16_nearest_atoms_from_the_guest_by_charge_Å": {"0, not settled": [["Te", -0.04, 2.35, -1.85], ["Te", 2.02, -1.22, -1.85], ["Te", -2.05, -1.19, -1.84], ["Te", -0.05, 2.26, 2.01], ["Te", 1.95, -1.19, 1.98], ["Te", -1.98, -1.15, 1.97], ["Mo", 1.73, 3.24, 0.11], ["Mo", -1.83, 3.21, 0.12], ["Mo", 3.69, -0.13, 0.12], ["Mo", 1.9, -3.2, 0.1], ["Mo", -3.74, -0.11, 0.12], ["Mo", -1.98, -3.18, 0.11], ["Te", 3.44, 1.98, -1.64], ["Te", 3.44, 1.98, 1.86], ["Te", -3.55, 1.99, -1.64], ["Te", -0.05, -4.09, -1.63]], "-1, not settled": [["Te", 1.97, -1.18, -1.94], ["Te", 1.97, -1.18, 1.94], ["Te", -2.0, -1.16, 1.92], ["Te", -2.0, -1.16, -1.92], ["Te", -0.03, 2.3, -1.94], ["Te", -0.04, 2.3, 1.95], ["Mo", -1.81, 3.17, 0.0], ["Mo", 1.85, -3.16, 0.0], ["Mo", 3.68, -0.14, 0.0], ["Mo", 1.73, 3.25, 0.0], ["Mo", -3.73, -0.12, 0.0], ["Mo", -1.98, -3.17, 0.0], ["Te", 3.42, 1.98, -1.74], ["Te", 3.42, 1.98, 1.75], ["Te", -0.05, -4.09, -1.74], ["Te", -0.05, -4.09, 1.74]], "-2, not settled": [["Te", -1.99, -1.16, -1.92], ["Te", -1.99, -1.16, 1.93], ["Te", 1.96, -1.18, 1.94], ["Te", -0.04, 2.28, -1.95], ["Te", -0.04, 2.28, 1.95], ["Te", 1.96, -1.18, -1.95], ["Mo", 1.7, 3.21, 0.0], ["Mo", 3.64, -0.15, 0.0], ["Mo", -1.81, 3.18, 0.0], ["Mo", 1.85, -3.16, 0.0], ["Mo", -3.68, -0.1, 0.0], ["Mo", -1.92, -3.15, 0.0], ["Te", 3.46, 1.99, 1.72], ["Te", 3.46, 1.99, -1.72], ["Te", -3.55, 2.0, -1.75], ["Te", -3.55, 2.0, 1.75]], "-3, not settled": [["Te", -1.96, -1.14, 1.95], ["Te", -1.97, -1.14, -1.95], ["Te", 1.95, -1.17, -1.96], ["Te", 1.95, -1.17, 1.96], ["Te", -0.04, 2.28, 1.96], ["Te", -0.04, 2.28, -1.95], ["Mo", 1.67, 3.22, 0.0], ["Mo", 3.64, -0.17, 0.0], ["Mo", 1.84, -3.15, 0.0], ["Mo", -1.8, 3.17, 0.0], ["Mo", -1.9, -3.14, 0.0], ["Mo", -3.67, -0.1, 0.0], ["Te", 3.45, 1.99, -1.71], ["Te", 3.45, 1.99, 1.71], ["Te", -3.55, 2.01, 1.75], ["Te", -3.55, 2.01, -1.75]]}}}, "notes": {"on all the methods": ["Charges from +2 to −4 were calculated, in a supercell of 54 atoms whose images lie 10.6 Å apart. There, at one mean-value k-point, away from Γ, VASP relaxed 57 defect structures with PBEsol, and then, with r²SCAN+rVV10, the best at each charge that the defect held. A relaxation stops, often at its first step in the second functional, once it is predicted to gain under 4 meV more in the first or 8 meV in the second (16 after its first step), and that gain is counted. One that runs out of steps may have up to 50 meV left. The size correction (after Kumagai and Oba) uses a static permittivity of 9 to 20 by axis. That correction takes the crystal as uniform, and served for the search's comparisons of sites, structures and spins in PBEsol and r²SCAN+rVV10, and for relaxation energies. For the formation energies and levels it was then replaced, in each functional and supercell, by a like correction for a Gaussian charge in a stack of dielectric slabs, one for each layer, with 0.5 Å of vacuum between them and the same overall permittivities. That includes a dipole across the nearest gap between layers, whose size was matched to the far atoms' potentials. None of the tests against measurements used the slabs. Of the structures in PBEsol, 24 began from random distortions, at charges of +1, 0, −1, −2, −3 and −4. Where PBEsol left other forms near the best there, the lowest few were relaxed in r²SCAN+rVV10 too. That stage found no clearly lower state that is counted.", "Only the nearest neighbours are listed, so longer bonds may be left out.", "Every value leaves out spin–orbit coupling, which in r²SCAN+rVV10 hardly changes the host's gap.", "The host was relaxed with its symmetry kept. On a coarser k-mesh that both codes took, VASP's gap with the supercell's PAW files differs from our DFT code's in HSE06 by −0.004 eV (−0.3%), and in DD-RSH-CAM by +0.008 eV (+0.7%).", "DD-RSH-CAM's share of exact exchange comes from the electronic permittivity in r²SCAN, and wasn't made self-consistent. Fitted to the screening in the random-phase approximation on r²SCAN's bands, its inverse range is 1.32 Å⁻¹.", "The search can still miss a lower structure. In 91 settled defects of a random sample, twelve further random starting structures at each charge that they held lowered the least energy at some Fermi level by over 0.1 eV in 11, in r²SCAN's first supercell. The median of those falls was 0.4 eV (17% of the gap), and the largest 1.9 eV. Counting unstable charges too, 27 of 424 states fell by over 0.1 eV. This record's values include no such further random structures.", "To scale any error here, 0.1 eV is 8.4% of this crystal's gap in HSE06. The tests and other runs of ours that the methods' notes cite mostly used earlier builds of the programs."], "on r²SCAN+rVV10": ["Aligned by the mean electrostatic potential, HSE06's valence-band top lies 0.25 eV below r²SCAN+rVV10's, and its conduction-band bottom 0.08 eV above r²SCAN+rVV10's, whose gap is 0.86 eV with the supercell's settings. Unless it is said below, a deep level stays put while those edges move, so its depth changes by that edge's shift.", "With r²SCAN+rVV10, VASP also relaxed the states that are stable or nearly so in a larger supercell, of 114 atoms whose images lie 15.4 Å apart, and corrected them likewise. That changed their energies by −0.44 eV at −1, −0.41 eV at −2, −0.46 eV at −3 and −0.58 eV at −4. In that cell they and the perfect crystal were last relaxed with four k-points in place of one, which by itself changed their energies by up to 0.02 eV. One more state was run in that cell, but at a charge of 0, a filled level lies too near an empty one there to be sure that it holds its electrons, so its energy is less sure. The results include those changes, while the structures and the relaxation that follows a capture are the first cell's. Any other charge takes the change of the nearest one that was repeated. Counting from the valence-band top, the first cell alone gave (0/−1) at 0.42 eV; (−1/−2) at 0.75 eV; (−2/−3) at 1.14 eV. Not all of that is settled. A still larger cell might move the formation energy by up to as much again, either way.", "At a charge of −2, with two unpaired electrons and 77% of the atoms' spin on five Mo, it has 6 Te at 3.00 Å and 3 Mo at 3.64 Å, where Mo had 6 Te at 2.72 Å and 3 Mo at 3.54 Å. At a charge of −1, with one unpaired electron and 87% of the atoms' spin on six Mo, it has 6 Te at 3.01 Å and 2 Mo at 3.66 Å, where Mo had 6 Te at 2.72 Å and 2 Mo at 3.54 Å. At a charge of −3, with one unpaired electron and 83% of the atoms' spin on six Mo, it has 6 Te at 3.00 Å and 4 Mo at 3.64 Å, where Mo had 6 Te at 2.72 Å and 4 Mo at 3.54 Å. At a charge of 0, it has 6 Te at 2.99 to 3.03 Å, where Mo had 6 Te at 2.72 Å.", "The following capture's numbers are only for information, and aren't settled, since the energy of one of its two charges isn't. At a charge of 0 the defect can capture an electron from the conduction-band bottom, which frees 0.77 eV. The atoms then move, by 2.6 amu^½ Å in mass-weighted distance, and give 0.06 eV to phonons, so the emission peaks at 0.71 eV. They relax too little within the cell for the phonons' energy to be told from noise, but by a classical estimate the band is 0.13 eV wide at half its height at 300 K. As it came, that energy is 15 meV, for a Huang–Rhys factor of 4.2, which is only for information. The two states' parabolas cross 2.0 eV up, which is the classical barrier to capture without light. Any error in HSE06's gap passes into these energies.", "Each layer's mean position in its plane was held, since in a supercell one defect can make whole layers slide, as it couldn't in a large crystal. The spin isn't settled, since in the first supercell, with two unpaired electrons the charge of 0 lies only about 0.02 eV higher than with none; and with three unpaired electrons the charge of −1 lies only about 0.04 eV higher than with one. That near the conduction-band bottom, and at so high a charge, (−2/−3) may not lie in the gap at all, given the error of the correction for the cell's size. No sure result came of the search for a distortion that traps a hole at a charge of −4, so a lower state at a charge of −3 may have been missed.", "These further numbers aren't settled. A state at a charge of +1 isn't counted, since a carrier is too loosely held for this method to be trusted on its energy. If it is counted, then by r²SCAN+rVV10's own states, at +2, +1, 0, −1, −2, −3 and −4, (+1/0) lies 0.00 eV above the valence-band top. A carrier in a wide orbital is counted from its band edge there, and moves with it from r²SCAN to HSE06. The energy of so spread a hole depends on the cell. At its one k-point, the perfect crystal's highest filled level lies 0.13 eV below the valence-band top.", "At a charge of 0 the larger supercell gave no usable energy for its lowest state, so that charge's energy and levels aren't settled. That charge may be the lowest in mid-gap, so the energy there isn't settled.", "These numbers aren't settled, and are only for information. The charges that came out stable are 0, −1, −2 and −3. With the Fermi level at the valence-band top, the formation energy came out at 4.51 eV at a charge of 0. Counted from the valence-band top, the runs put the level (0/−1) at 0.42 eV. In mid-gap the formation energy came out at 4.34 eV.", "The chemical potentials rest on energies at 0 K in r²SCAN+rVV10, by our DFT code, of the elements, the host and any competing phases, each relaxed within its symmetry and searched for lower magnetic states in small cells. Those phases were picked from lists of known and predicted crystals by earlier calculations and learned potentials' estimates, so one may have been missed. Unmeasured cells that seem to be only the host with a little of the guest weren't counted.", "This Sr has no valence electron left to give once the defect's charge is −2, so at 0 the further holes are on the host's atoms."], "on HSE06": ["Our DFT code then relaxed the perfect cell and nine of the defect's structures in HSE06, on the same lattice but without dispersion forces. The perfect cell's atoms moved by up to 0.02 Å, which gained 0.13 eV, and the defect's structures were given the same moves beforehand. The valence-band top and the gap of 1.21 eV are HSE06's by our DFT code for the crystal's own cell, whose atoms were relaxed likewise, but on a k-mesh and with its symmetry kept. That widened the gap by 0.02 eV.", "The study in r²SCAN has these doubts. At a charge of 0 the larger supercell gave no usable energy for its lowest state, so that charge's energy and levels aren't settled. That charge may be the lowest in mid-gap, so the energy there isn't settled. The hybrid started only from its structures and what those became in the other hybrid, so a level beside a charge of 0 isn't settled here either.", "At each structure's end our DFT code searched for a lower electronic state, with the net spin free. The atoms were held in that search, so it can miss a state that is lower only once they have moved. At a charge of 0 the state that counts is that search's, with opposed moments and no net spin, and lies 0.07 eV below the state with no net spin from which the search began, which is part of its gain on relaxing. At a charge of −4 it found a state 0.08 eV lower, with a net moment of 0.0 μB, which isn't counted, since the host's atoms take moments in it.", "At a charge of 0 the defect was also relaxed from the structure and spin that it has in DD-RSH-CAM, which gave no clearly lower state that it holds tightly.", "With r²SCAN+rVV10, VASP also relaxed the states that are stable or nearly so in a larger supercell, of 114 atoms whose images lie 15.4 Å apart, and corrected them likewise. That changed their energies by −0.44 eV at −1, −0.41 eV at −2, −0.46 eV at −3 and −0.58 eV at −4. In that cell they and the perfect crystal were last relaxed with four k-points in place of one, which by itself changed their energies by up to 0.02 eV. One more state was run in that cell, but at a charge of 0, a filled level lies too near an empty one there to be sure that it holds its electrons, so its energy is less sure. HSE06 wasn't run in that cell, and its energies at those charges are given the same changes. Any other charge takes the change of the nearest one that was repeated.", "As the Fermi level rises through the gap, the defect's charge seems to go from 0 to −1, then −2, then −3. (0/−1) isn't settled, and came out 0.31 eV above the valence-band top and 0.90 eV below the conduction-band bottom. (−1/−2) isn't settled, and came out 0.68 eV above the valence-band top and 0.53 eV below the conduction-band bottom. (−2/−3) isn't settled, and came out 0.95 eV above the valence-band top and 0.26 eV below the conduction-band bottom. No positive state was found to be stable in the gap.", "Counting from the valence-band top, the study from r²SCAN+rVV10's energies, in HSE06's gap of 1.19 eV on r²SCAN's structure, has (0/−1) at 0.42 eV; (−1/−2) at 0.78 eV; (−2/−3) at 1.10 eV. Not all of that study's levels are settled.", "At a charge of −2, with two unpaired electrons and 73% of the atoms' spin on five Mo, it has 6 Te at 3.00 Å and 3 Mo at 3.62 to 3.66 Å, where Mo had 6 Te at 2.71 Å and 3 Mo at 3.54 Å. At a charge of −1, with one unpaired electron and 87% of the atoms' spin on six Mo, it has 6 Te at 3.01 Å and 2 Mo at 3.66 Å, where Mo had 6 Te at 2.71 Å and 2 Mo at 3.54 Å. At a charge of −3, with one unpaired electron and 84% of the atoms' spin on six Mo, it has 6 Te at 3.00 Å, where Mo had 6 Te at 2.71 Å. At a charge of 0, it has 6 Te at 2.99 to 3.03 Å, where Mo had 6 Te at 2.71 Å.", "The defect's own relaxation in HSE06 gained 0.11 eV at 0, 0.02 eV at −1, 0.01 eV at −2, 0.02 eV at −3 and 0.01 eV at −4.", "The following capture's numbers are only for information, and aren't settled, since its level isn't. At a charge of −2 the defect can capture a hole from the valence-band top, which frees 0.68 eV. The atoms then move, by 1.5 amu^½ Å in mass-weighted distance, and give 0.05 eV to phonons, so the emission peaks at 0.63 eV. They relax too little within the cell for the phonons' energy to be told from noise, but by a classical estimate the band is 0.12 eV wide at half its height at 300 K. As it came, that energy is 18 meV, for a Huang–Rhys factor of 2.7, which is only for information. The two states' parabolas cross 2.0 eV up, which is the classical barrier to capture without light. Any error in HSE06's gap passes into these energies.", "Each layer's mean position in its plane was held, since in a supercell one defect can make whole layers slide, as it couldn't in a large crystal. That near the conduction-band bottom, and at so high a charge, (−2/−3) may not lie in the gap at all, given the error of the correction for the cell's size. No sure result came of the search for a distortion that traps a hole at a charge of −4, so a lower state at a charge of −3 may have been missed.", "These further numbers aren't settled. A state at a charge of +1 isn't counted, since a carrier is held only weakly or loosely, and a distortion that wasn't calculated might trap it. If it is counted, then by HSE06's own states, at +1, 0, −1, −2, −3 and −4, (+1/0) lies 0.05 eV above the valence-band top. The energy of so spread a hole depends on the cell. At its one k-point, the perfect crystal's highest filled level lies 0.14 eV below the valence-band top, and the hole gains up to 0.09 eV by exchange with itself.", "This Sr has no valence electron left to give once the defect's charge is −2, so at 0 the further holes are on the host's atoms."], "on DD-RSH-CAM": ["Our DFT code then relaxed the perfect cell and nine of the defect's structures in DD-RSH-CAM, on the same lattice but without dispersion forces. The perfect cell's atoms moved by up to 0.02 Å, which gained 0.09 eV, and the defect's structures were given the same moves beforehand. The valence-band top and the gap of 1.14 eV are DD-RSH-CAM's by our DFT code for the crystal's own cell, whose atoms were relaxed likewise, but on a k-mesh and with its symmetry kept. That widened the gap by 0.01 eV. DD-RSH-CAM's share of exact exchange falls from 100% at short range to 6% at long range, which is the inverse of the crystal's electronic permittivity, and is half way between at 0.4 Å. Where a band edge is made of d levels whose shell isn't full, DD-RSH-CAM's gap can be far too wide: by 1 to 3 eV in the monoxides from MnO to NiO (Liu et al., 2020, J. Phys.: Condens. Matter 32, 015502). In our tests it is 0.7 eV too wide in TiO₂, whose shell is empty, and in LiCoO₂, whose cobalt has no moment, it is 6.5 eV where HSE06 gives 4.2.", "The study in r²SCAN has these doubts. At a charge of 0 the larger supercell gave no usable energy for its lowest state, so that charge's energy and levels aren't settled. That charge may be the lowest in mid-gap, so the energy there isn't settled. The hybrid started only from its structures and what those became in the other hybrid, so a level beside a charge of 0 isn't settled here either.", "At each structure's end our DFT code searched for a lower electronic state, with the net spin free. The atoms were held in that search, so it can miss a state that is lower only once they have moved. At a charge of −4 it found a state 0.13 eV lower, with a net moment of 0.0 μB, which isn't counted, since the host's atoms take moments in it.", "At a charge of 0 the defect was also relaxed from the structure and spin that it has in HSE06, which gave no clearly lower state that it holds tightly.", "With r²SCAN+rVV10, VASP also relaxed the states that are stable or nearly so in a larger supercell, of 114 atoms whose images lie 15.4 Å apart, and corrected them likewise. That changed their energies by −0.44 eV at −1, −0.41 eV at −2, −0.46 eV at −3 and −0.58 eV at −4. In that cell they and the perfect crystal were last relaxed with four k-points in place of one, which by itself changed their energies by up to 0.02 eV. One more state was run in that cell, but at a charge of 0, a filled level lies too near an empty one there to be sure that it holds its electrons, so its energy is less sure. DD-RSH-CAM wasn't run in that cell, and its energies at those charges are given the same changes. Any other charge takes the change of the nearest one that was repeated.", "As the Fermi level rises through the gap, the defect's charge seems to go from 0 to −1, then −2, then −3. (0/−1) isn't settled, and came out 0.26 eV above the valence-band top and 0.88 eV below the conduction-band bottom. (−1/−2) isn't settled, and came out 0.66 eV above the valence-band top and 0.48 eV below the conduction-band bottom. (−2/−3) isn't settled, and came out 0.91 eV above the valence-band top and 0.23 eV below the conduction-band bottom. No positive state was found to be stable in the gap.", "Counting from the valence-band top, the study from r²SCAN+rVV10's energies, in HSE06's gap of 1.2 eV, has (0/−1) at 0.42 eV; (−1/−2) at 0.78 eV; (−2/−3) at 1.10 eV. That puts (0/−1) 0.77 eV, (−1/−2) 0.41 eV and (−2/−3) 0.09 eV below HSE06's conduction-band bottom. Not all of that study's levels are settled.", "At a charge of −2, with two unpaired electrons and 78% of the atoms' spin on six Mo, it has 6 Te at 3.01 Å and 3 Mo at 3.63 to 3.66 Å, where Mo had 6 Te at 2.71 Å and 3 Mo at 3.54 Å. At a charge of −1, with one unpaired electron and 87% of the atoms' spin on six Mo, it has 6 Te at 3.02 Å and 4 Mo at 3.67 Å, where Mo had 6 Te at 2.71 Å and 4 Mo at 3.54 Å. At a charge of −3, with one unpaired electron and 83% of the atoms' spin on six Mo, it has 6 Te at 3.00 Å and 1 Mo at 3.65 Å, where Mo had 6 Te at 2.71 Å and 1 Mo at 3.54 Å. At a charge of 0, with two unpaired electrons and 76% of the atoms' spin on six Mo, it has 6 Te at 3.01 to 3.04 Å, where Mo had 6 Te at 2.71 Å.", "The defect's own relaxation in DD-RSH-CAM gained 0.02 eV at 0, 0.02 eV at −1, 0.02 eV at −2, 0.02 eV at −3 and 0.01 eV at −4.", "The following capture's numbers are only for information, and aren't settled, since its level isn't. At a charge of −2 the defect can capture a hole from the valence-band top, which frees 0.66 eV. The atoms then move, by 1.6 amu^½ Å in mass-weighted distance, and give 0.05 eV to phonons, so the emission peaks at 0.61 eV. They relax too little within the cell for the phonons' energy to be told from noise, but by a classical estimate the band is 0.12 eV wide at half its height at 300 K. As it came, that energy is 17 meV, for a Huang–Rhys factor of 2.8, which is only for information. The two states' parabolas cross 1.9 eV up, which is the classical barrier to capture without light. Any error in DD-RSH-CAM's gap passes into these energies.", "Each layer's mean position in its plane was held, since in a supercell one defect can make whole layers slide, as it couldn't in a large crystal. That near the conduction-band bottom, and at so high a charge, (−2/−3) may not lie in the gap at all, given the error of the correction for the cell's size. No sure result came of the search for a distortion that traps a hole at a charge of −4, so a lower state at a charge of −3 may have been missed.", "These further numbers aren't settled. A state at a charge of +1 isn't counted, since a carrier is held only weakly or loosely, and a distortion that wasn't calculated might trap it. If it is counted, then by DD-RSH-CAM's own states, at +1, 0, −1, −2, −3 and −4, (+1/0) lies 0.16 eV above the valence-band top. The energy of so spread a hole depends on the cell. At its one k-point, the perfect crystal's highest filled level lies 0.13 eV below the valence-band top, and the hole gains up to 0.11 eV by exchange with itself."]}, "run_times": ["HSE06 single point, with a search for lower states, in our DFT code, 2 runs (54 atoms): 388 to 754 s each on 8 vCPUs (AMD EPYC).", "HSE06 relaxation, with a search for lower states, in our DFT code, 10 runs (54 atoms): 198 to 4,180 s each on 8 vCPUs (AMD EPYC, Intel Xeon).", "HSE06 band edges of the host in our DFT code (6 atoms): 5 s on 16 vCPUs (AMD EPYC).", "HSE06 relaxation of the host's own cell in our DFT code (6 atoms): 12 s on 8 vCPUs (AMD EPYC).", "HSE06 band edges of the host in our DFT code (6 atoms): 23 s on 8 vCPUs (Intel Xeon).", "DD-RSH-CAM single point, with a search for lower states, in our DFT code, 2 runs (54 atoms): 519 to 2,242 s each on 8 vCPUs (AMD EPYC, Intel Xeon).", "DD-RSH-CAM relaxation, with a search for lower states, in our DFT code, 10 runs (54 atoms): 305 to 4,786 s each on 8 vCPUs (AMD EPYC, Intel Xeon).", "DD-RSH-CAM band edges of the host in our DFT code (6 atoms): 8 s on 16 vCPUs (AMD EPYC).", "DD-RSH-CAM relaxation of the host's own cell in our DFT code (6 atoms): 12 s on 8 vCPUs (AMD EPYC).", "DD-RSH-CAM band edges of the host in our DFT code (6 atoms): 22 s on 8 vCPUs (Intel Xeon).", "HSE06 single point of a reference in our DFT code, 2 runs (1 atoms): 11 to 14 s each on 8 vCPUs (AMD EPYC, Intel Xeon).", "r²SCAN+rVV10 single point, with a search for lower states, in our DFT code, 5 runs (54 atoms): 200 to 901 s each on 8 vCPUs (AMD EPYC, Intel Xeon).", "r²SCAN+rVV10 single point of a reference in our DFT code, 2 runs (1 atoms): 4 to 8 s each on 8 vCPUs (AMD EPYC, Intel Xeon).", "G₀W₀ of the host in our DFT code (6 atoms): 19 s on 16 vCPUs (AMD EPYC).", "G₀W₀ of a doped supercell in our DFT code (54 atoms): 95 s on 16 vCPUs (AMD EPYC)."]}